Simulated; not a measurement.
{"material": "BiBrTe on MoS₂", "family": "stacked monolayers of unlike semiconductors", "design": {"first": "MoS2", "second": "BiBrTe"}, "what": "The band offsets of one monolayer on another. The barrier for an electron is the second sheet's conduction edge less the first's, and for a hole the first's valence edge less the second's. Where a sheet's two faces are of different elements, the one named last faces the other sheet. A polar sheet's free structure may be given either way up. No sheet's stability was tested. Structures are Cartesian, in Å.", "method": "The programs are VASP 6.6.1 (our patched build r9) and our DFT code, both without spin polarisation. Each free sheet is relaxed in r²SCAN+rVV10 in VASP, within its structure type, after a rough relaxation in PBEsol. Its band edges against the vacuum are from HSE06 in VASP, plus a shift by spin–orbit coupling. Its r²SCAN edges, which are given for comparison, are also VASP's, without the coupling. For MoS₂, the spin–orbit shift is from r²SCAN in VASP. For BiBrTe, the spin–orbit shift is the difference between HSE06's bands with and without the coupling, in our DFT code. That sheet's bands are then interpolated onto a finer k-mesh, with the help of r²SCAN's bands with the coupling, also from our DFT code. The rise in the vacuum level across BiBrTe is from HSE06 in VASP, plus what the coupling adds to it in our DFT code's HSE06. A slightly strained common cell gives the spacing, the binding and the dipole that joining makes, which is added to the offsets. The stack is relaxed in r²SCAN+rVV10 in VASP, with no dipole correction. Its binding and dipole are from single points in r²SCAN+rVV10 in our DFT code, with a dipole correction and without spin–orbit coupling. The common cell stands for a twisted or incommensurate stack, on which the spacing and binding depend. The sheets' mixing of states and screening of each other are left out, as are excitons, and an alloy is one ordered cell. The check against measurements used only VASP, with spin–orbit shifts from r²SCAN, so the steps in our DFT code are untested against measurement.", "check_against_measurements": {"summary": "No barrier for electrons was scored against a measurement in this family. Five between dichalcogenides of Mo, W or Pt were missed by 0.07 eV on average (Baranowski 2017, Li 2021, Catanzaro 2023, Zhao 2024, Zhang 2025). The one that was found for another sheet, from MoS₂ into BN, is converted from two measurements for holes that disagree (Xing 2020, Huberich 2026), and the calculation is 1.3 eV under their mean. The barrier for holes failed its check, mostly through doubtful measurements that it missed by up to 2.8 eV, as from WSe₂ into SnS₂ (Zribi 2019). It was 0.4 to 0.5 eV too small into BN from three dichalcogenides (Ulstrup 2019, Sushko 2020, Magorrian 2022), and 0.4 too large from MoSe₂ into PbI₂ (Xiao 2020). From WS₂ into GaS it is 0.97 eV, against 0.58 for stoichiometric GaS and 0.92 for a sulphur-poor film (Lu 2021). The least change below is a guess from those misses. No binding energy was checked.", "properties": {"barrier for electrons": {"bar": "unchecked", "least_change_taken_as_resolved": "0.6 eV"}}, "failed": {"barrier for holes": "an error in a change of 1.12 eV, against a bar of 0.35 and 1.07 for predicting no change, mostly through three doubtful measurements among nine"}}, "caution": "Some of these results are doubtful; see the notes after them.", "first": {"name": "MoS2", "formula": "MoS2", "structure_type": "trigonal prisms, like MoS₂", "edges_against_the_facing_vacuum_eV": {"r2SCAN": {"valence": -6.111, "conduction": -4.344}, "HSE06": {"valence": -6.361, "conduction": -4.207}, "HSE06_with_spin_orbit_shift": {"valence": -6.286, "conduction": -4.212}}, "edges_in_this_cell's_zone": ["K", "K"], "gap_eV": 2.074, "least_direct_gap_eV": 2.074, "vacuum_rise_from_far_to_facing_side_eV": 0.0, "before_relaxing": {"symbols": ["S", "Mo", "S"], "cell": [[3.1571, 0.0, 0.0], [-1.57855, 2.734129, 0.0], [0.0, 0.0, 17.153204]], "positions": [[-0.0, 1.822753, 7.0], [0.0, 0.0, 8.576602], [-0.0, 1.822753, 10.153204]]}, "relaxed": {"symbols": ["S", "Mo", "S"], "cell": [[3.174149, 0.0, 0.0], [-1.587075, 2.748894, 0.0], [0.0, 0.0, 17.111484]], "positions": [[-0.0, 1.832596, 7.0], [-0.0, 0.0, 8.555742], [-0.0, 1.832596, 10.111484]]}}, "second": {"name": "BiBrTe", "formula": "BiTeBr", "structure_type": "octahedra, like CdI₂", "edges_against_the_facing_vacuum_eV": {"r2SCAN": {"valence": -5.971, "conduction": -3.974}, "HSE06": {"valence": -6.179, "conduction": -3.907}, "HSE06_with_spin_orbit_shift": {"valence": -5.849, "conduction": -4.624}}, "edges_in_this_cell's_zone": ["0.24 Å⁻¹ from Γ", "Γ"], "gap_eV": 1.226, "least_direct_gap_eV": 1.325, "vacuum_rise_from_far_to_facing_side_eV": -1.069, "before_relaxing": {"symbols": ["Br", "Bi", "Te"], "cell": [[4.0326, 0.0, 0.0], [-2.0163, 3.492334, 0.0], [0.0, 0.0, 17.483081]], "positions": [[0.0, 2.328223, 7.0], [0.0, 0.0, 8.591157], [2.0163, 1.164111, 10.483081]]}, "relaxed": {"symbols": ["Br", "Bi", "Te"], "cell": [[4.280194, 0.0, 0.0], [-2.140097, 3.706757, 0.0], [0.0, 0.0, 17.579722]], "positions": [[-0.0, 2.471171, 7.0], [-0.0, 0.0, 8.828595], [2.140097, 1.235586, 10.579722]]}}, "alignment": "type I, with both carriers lowest in BiBrTe", "barriers_from_first_into_second_eV": {"electron": -0.493, "hole": -0.356}, "stack": {"principal_strains": [[0.0097, 0.0097], [-0.0094, -0.0094]], "spacing_A": 3.516, "rigid_binding_meV_per_A2": 14.01, "rise_of_second_sheet_by_the_dipole_eV": -0.081, "before_relaxing": {"symbols": ["S", "Mo", "S", "S", "Mo", "S", "S", "Mo", "S", "S", "Mo", "S", "S", "Mo", "S", "S", "Mo", "S", "S", "Mo", "S", "Br", "Bi", "Te", "Br", "Bi", "Te", "Br", "Bi", "Te", "Br", "Bi", "Te"], "cell": [[8.479588, 0.0, 0.0], [-4.239793, 7.343538, 0.0], [0.0, 0.0, 24.183206]], "positions": [[3.634109, 0.699385, 7.0], [5.451164, 1.049077, 8.555742], [3.634109, 0.699385, 10.111484], [3.028424, 3.846616, 7.0], [4.845479, 4.196307, 8.555742], [3.028424, 3.846616, 10.111484], [0.605685, 1.748462, 7.0], [2.422739, 2.098154, 8.555742], [0.605685, 1.748462, 10.111484], [2.42274, 6.993846, 7.0], [0.0, 0.0, 8.555742], [2.42274, 6.993846, 10.111484], [0.0, 4.895692, 7.0], [1.817055, 5.245384, 8.555742], [0.0, 4.895692, 10.111484], [6.056849, 2.797539, 7.0], [-0.605685, 3.147231, 8.555742], [6.056849, 2.797539, 10.111484], [-3.028424, 5.944769, 7.0], [-1.211369, 6.294461, 8.555742], [-3.028424, 5.944769, 10.111484], [0.31, 2.617846, 17.183206], [-1.809897, 3.841769, 15.354611], [6.669691, 1.393923, 13.603484], [4.549794, 2.617846, 17.183206], [2.429897, 3.841769, 15.354611], [2.429897, 1.393923, 13.603484], [-1.809897, 6.289615, 17.183206], [0.31, 0.17, 15.354611], [4.549794, 5.065692, 13.603484], [2.429897, 6.289615, 17.183206], [4.549794, 0.17, 15.354611], [0.310001, 5.065692, 13.603484]]}, "relaxed": {"symbols": ["S", "Mo", "S", "S", "Mo", "S", "S", "Mo", "S", "S", "Mo", "S", "S", "Mo", "S", "S", "Mo", "S", "S", "Mo", "S", "Br", "Bi", "Te", "Br", "Bi", "Te", "Br", "Bi", "Te", "Br", "Bi", "Te"], "cell": [[8.479588, 0.0, 0.0], [-4.239793, 7.343538, 0.0], [0.0, 0.0, 24.238159]], "positions": [[3.636218, 0.703147, 7.007614], [5.453037, 1.049219, 8.555897], [3.63972, 0.696499, 10.099369], [3.029138, 3.844184, 7.009988], [4.844331, 4.198229, 8.555976], [3.026462, 3.846322, 10.106949], [0.606672, 1.746247, 7.009169], [2.422924, 2.097509, 8.55818], [0.604005, 1.749572, 10.105023], [2.424432, 6.994274, 7.008984], [-0.000364, 0.000839, 8.556607], [2.421965, 6.990183, 10.104262], [0.000709, 4.89452, 7.0], [1.817765, 5.244151, 8.551263], [-0.004271, 4.893589, 10.079975], [6.053745, 2.797903, 7.008265], [-0.607434, 3.145287, 8.549201], [6.054905, 2.802675, 10.101251], [-3.031251, 5.946349, 7.006722], [-1.210628, 6.296062, 8.545668], [-3.023143, 5.949836, 10.096714], [0.306988, 2.61518, 17.237113], [-1.811406, 3.839354, 15.388044], [6.671733, 1.393347, 13.610384], [4.551783, 2.618352, 17.238159], [2.431996, 3.841423, 15.390994], [2.427423, 1.396055, 13.611694], [-1.809509, 6.289983, 17.236416], [0.309387, 0.17064, 15.384516], [4.544781, 5.060346, 13.612975], [2.429934, 6.290026, 17.237273], [4.549725, 0.171052, 15.38851], [0.315347, 5.068568, 13.627205]]}}, "notes_on_the_results": {"warnings": ["One barrier is too near zero for this method to settle the type of alignment."]}, "run_times": ["HSE06 bands of a free sheet in our DFT code, on 12×12 k-points (3 atoms): 24 s on 16 vCPUs (Intel Xeon).", "HSE06 bands of a free sheet with spin–orbit coupling in our DFT code, on 12×12 k-points (3 atoms): 322 s on 16 vCPUs (AMD EPYC).", "r²SCAN bands of a free sheet with spin–orbit coupling in our DFT code, on 24×24 k-points (3 atoms): 55 s on 16 vCPUs (Intel Xeon).", "single point in r²SCAN+rVV10, in our DFT code, 3 runs (12 to 33 atoms): 13 to 66 s each on 8 vCPUs (AMD EPYC, Intel Xeon)."]}